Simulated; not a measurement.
{"material": "amorphous SiO₂/largely crystalline HfO₂ with an oxide layer of 50% Mo and 50% Y", "family": "dipole layers between amorphous silica and largely crystalline hafnia", "design": {"dopant": "Y", "codopant": "Mo", "share": 50}, "added_cations_1e14_per_cm2": {"Mo": 3.63, "Y": 3.63}, "method": "Learned potentials made this structure. NEP89 quenched the two films, and PET-MAD relaxed them, and then, with every mass set to 25 u, melted the middle of the stack at 5000 K, held it at 3200 K for 4.5 ps, cooled it to 1400 K in 9 ps and then to 100 K, and relaxed it. r²SCAN at 500 eV (PAW, Γ point, dipole correction) then relaxed it for up to 12 steps, towards 0.12 eV/Å. Atoms tagged 0 stayed where the potentials put them, and those tagged 2 moved as one body. The undoped stacks' and crystalline oxides' values were calculated beforehand in the DFT code, with the same PAW files. A threshold shift is the vacuum step of a blank, which is the same stack with a layer of HfO₂, less this stack's.", "check_against_measurements": "This method missed its check: for six elements, differences between mean shifts were 0.32 V off, where 0.25 was allowed and predicting no change gives 0.44. That supports a large change's direction, and not its size. The other quantities are unchecked. No measured shift was compared for Mo. Measured with Y alone, in other stacks: −0.14 V for 0.1 nm of its oxide, and −0.22 V for 0.7 nm (Zheng et al., IEEE Transactions on Electron Devices, 2022).", "limits": "There is no silicon channel, gate metal or fixed charge, and the layer was put at the interface by hand. The potentials have no explicit long-range electrostatics. PET-MAD's energies favour large dipoles more than r²SCAN's do, so it probably exaggerates differences between layers. The slab's free faces can set its gap. The melt's height is fixed by an assumed volume for each oxide, which the added thickness mostly repeats.", "note": "This is one small glass. Its step scatters from glass to glass by 0.6 to 1.2 V, depending on the layer, so only the mean of many is a prediction. A state's shares are as the DFT code divides it among the atoms, and another division would give other shares.", "zero_of_the_shifts": "The blank only adds HfO₂ to HfO₂, which should shift nothing, yet its vacuum step lies 0.26 ± 0.05 V from that of the stack with no layer, for an unknown cause. So the zero of these shifts is unsure by about that much, and those from the blank were mostly more negative than the measured ones. This layer's mean shift is negative from the blank and positive from the stack with no layer, so the calculation doesn't show which way it moves a threshold.", "threshold_shift_of_all_cells_V": {"mean": -0.226, "standard_error": 0.074, "cells": 128, "mean_from_the_stack_with_no_layer": 0.039}, "r2SCAN": {"vacuum_step_hafnia_less_silica_eV": -1.454, "slab_gap_eV": 3.311, "highest_filled_state_shares": {"Si": 0.0, "O": 0.95, "Hf": 0.04, "Y": 0.01, "Mo": 0.0}, "lowest_empty_state_shares": {"Si": 0.01, "O": 0.36, "Hf": 0.01, "Y": 0.02, "Mo": 0.6}, "threshold_shift_V": -0.567, "largest_force_left_eV_per_angstrom": 0.099, "dopants": {"Mo": {"effective_coordination_number": 3.97, "oxygen_bond_angstrom": 1.775, "share_of_its_oxygens_on_Si": 0.12, "share_of_its_oxygens_on_Hf": 0.29}, "Y": {"effective_coordination_number": 5.91, "oxygen_bond_angstrom": 2.257, "share_of_its_oxygens_on_Si": 0.0, "share_of_its_oxygens_on_Hf": 0.7}}, "Si_O_Si_bridges": 47, "oxygens_on_one_Si": 2, "O_O_bonds": 0}, "structure_from_the_learned_potentials": {"cell_angstrom": [10.5, 10.5, 30.0], "elements": "Si O O Si O O Si O O O O O O O O O O O Si Si O Si O O O O Si Si O O Si O O Si Si O Si O Si Si O O O O Si Si O O O O O O O Si Si O O O Si Si Si O O Si O O O Si O O O Si O Hf Hf O Hf O O O Hf O O Hf O O O O O O Hf Hf Hf O O O O Hf O Hf Hf O O Hf Hf O O Hf O Hf Hf O Hf O Hf O Hf O O O O O Hf O O Hf O O O Hf O O O O O O O O O O O Hf O Hf O O O O Y O Mo O Y Mo Mo Mo O O O O O O O O O Y O O O Y", "tags": "11011001011100100110111101100100010001010000011110010010001101101000101011122212211221222112121122221112122112222112111122112212112121122122111211111111111111111111111111", "positions_angstrom": [[4.239, 9.765, 11.436], [3.613, 6.773, 9.664], [6.627, 9.704, 5.37], [9.465, 1.851, 11.876], [7.702, 6.367, 12.176], [6.718, 4.893, 7.564], [4.509, 2.993, 8.278], [5.895, 2.902, 9.11], [7.6, 8.615, 7.662], [0.291, 0.96, 12.244], [5.213, 5.894, 11.466], [7.254, 9.919, 9.908], [5.556, 5.339, 5.227], [1.045, 4.351, 5.888], [4.202, 9.795, 9.818], [8.348, 3.036, 8.228], [1.243, 9.675, 5.501], [7.354, 4.778, 10.147], [0.987, 6.226, 11.065], [0.204, 8.68, 6.278], [4.028, 8.226, 11.878], [7.306, 10.11, 11.52], [0.049, 0.233, 17.601], [1.112, 7.381, 9.927], [4.457, 6.346, 7.347], [8.097, 0.994, 11.821], [3.829, 6.744, 11.262], [7.862, 9.688, 6.447], [9.864, 2.401, 6.191], [0.822, 4.739, 10.387], [4.021, 10.445, 8.387], [7.293, 3.114, 5.779], [2.915, 6.08, 5.254], [0.715, 3.195, 9.859], [3.371, 5.82, 8.41], [4.822, 3.277, 6.698], [7.117, 3.914, 8.808], [1.779, 2.092, 10.454], [1.555, 5.878, 6.144], [6.744, 6.081, 10.916], [3.652, 4.265, 8.827], [3.831, 10.454, 5.267], [1.917, 5.953, 7.725], [3.85, 1.557, 8.476], [6.113, 4.17, 6.226], [1.508, 0.648, 11.184], [6.794, 7.315, 9.851], [10.248, 6.774, 11.961], [5.728, 10.219, 11.94], [1.891, 1.73, 6.12], [5.171, 9.845, 7.405], [0.885, 10.001, 10.196], [8.015, 0.734, 6.936], [0.844, 2.901, 6.624], [8.866, 7.433, 12.557], [9.223, 9.119, 5.769], [2.683, 10.059, 7.552], [0.941, 3.118, 8.238], [0.284, 8.675, 9.459], [7.709, 8.513, 9.256], [2.395, 0.167, 6.065], [2.425, 6.155, 11.865], [5.131, 1.818, 19.147], [8.362, 2.306, 6.757], [9.182, 7.562, 14.132], [4.749, 7.971, 5.348], [0.517, 7.113, 5.886], [4.431, 6.442, 5.733], [9.237, 8.288, 9.754], [0.293, 8.938, 7.885], [9.792, 2.658, 10.505], [5.069, 9.499, 5.806], [2.434, 1.829, 18.875], [6.407, 2.136, 20.713], [8.892, 0.51, 18.855], [3.62, 9.103, 22.953], [4.738, 7.355, 23.242], [6.103, 0.352, 24.715], [2.261, 7.192, 20.611], [3.619, 5.608, 22.954], [4.735, 0.354, 23.24], [10.273, 7.369, 21.231], [7.623, 2.404, 18.876], [7.401, 9.097, 24.343], [3.62, 2.106, 22.952], [7.516, 3.903, 21.019], [8.871, 5.601, 22.954], [6.147, 2.098, 22.756], [8.545, 0.348, 24.765], [7.458, 7.232, 20.552], [8.723, 7.292, 18.812], [2.152, 9.102, 24.347], [0.898, 5.659, 20.694], [3.296, 3.856, 24.766], [4.79, 5.815, 18.935], [4.97, 3.853, 20.987], [8.545, 3.846, 24.764], [4.735, 3.856, 23.24], [8.55, 7.35, 24.771], [7.398, 2.097, 24.341], [3.738, 0.296, 19.548], [8.108, 9.177, 19.23], [4.495, 0.279, 14.197], [2.15, 2.104, 24.342], [3.794, 7.553, 19.407], [0.854, 3.854, 24.716], [8.872, 9.097, 22.953], [1.008, 9.064, 20.617], [4.169, 5.89, 15.743], [9.989, 7.349, 23.245], [9.985, 3.849, 23.241], [0.901, 9.092, 22.763], [7.4, 5.598, 24.343], [10.305, 0.313, 20.828], [6.594, 9.158, 20.632], [3.302, 7.356, 24.773], [1.121, 2.084, 20.595], [7.165, 7.388, 17.4], [10.066, 5.585, 19.142], [7.137, 2.536, 15.494], [6.148, 9.096, 22.759], [6.108, 7.35, 24.716], [6.239, 1.768, 17.309], [10.201, 3.845, 21.163], [6.104, 3.852, 24.714], [2.15, 5.604, 24.346], [5.04, 0.351, 21.164], [0.897, 2.098, 22.758], [7.704, 0.466, 17.302], [8.883, 3.932, 19.558], [6.148, 5.599, 22.758], [5.087, 9.14, 19.248], [0.898, 5.598, 22.76], [2.321, 0.387, 20.969], [9.349, 0.822, 14.964], [3.296, 0.355, 24.765], [8.87, 2.097, 22.95], [4.962, 7.291, 21.105], [0.858, 7.349, 24.721], [0.854, 0.354, 24.716], [7.562, 0.51, 20.682], [6.24, 5.59, 20.594], [2.255, 1.433, 15.524], [9.986, 0.348, 23.241], [8.208, 8.898, 12.156], [9.51, 7.698, 16.789], [7.26, 6.005, 15.201], [1.339, 6.207, 15.296], [0.972, 2.173, 17.153], [2.282, 4.133, 17.169], [8.821, 2.415, 14.892], [2.911, 0.148, 11.858], [3.818, 3.676, 18.989], [2.547, 5.758, 16.399], [7.967, 7.594, 15.614], [3.525, 0.186, 15.57], [9.166, 2.909, 13.123], [4.569, 0.525, 17.052], [5.286, 3.55, 17.258], [2.079, 4.013, 20.34], [2.456, 6.956, 17.762], [0.013, 8.388, 19.032], [7.491, 5.277, 18.83], [10.221, 2.393, 19.054], [2.503, 9.239, 18.989], [6.079, 5.49, 16.972], [9.848, 3.302, 16.034], [6.97, 8.863, 15.108], [2.696, 9.13, 15.753], [0.892, 8.771, 17.13]]}, "structure_after_r2SCAN": {"cell_angstrom": [10.5, 10.5, 30.0], "elements": "Si O O Si O O Si O O O O O O O O O O O Si Si O Si O O O O Si Si O O Si O O Si Si O Si O Si Si O O O O Si Si O O O O O O O Si Si O O O Si Si Si O O Si O O O Si O O O Si O Hf Hf O Hf O O O Hf O O Hf O O O O O O Hf Hf Hf O O O O Hf O Hf Hf O O Hf Hf O O Hf O Hf Hf O Hf O Hf O Hf O O O O O Hf O O Hf O O O Hf O O O O O O O O O O O Hf O Hf O O O O Y O Mo O Y Mo Mo Mo O O O O O O O O O Y O O O Y", "tags": "11011001011100100110111101100100010001010000011110010010001101101000101011122212211221222112121122221112122112222112111122112212112121122122111211111111111111111111111111", "positions_angstrom": [[4.239, 9.759, 11.454], [3.591, 6.779, 9.659], [6.627, 9.704, 5.37], [9.47, 1.801, 11.936], [7.662, 6.316, 12.198], [6.718, 4.893, 7.564], [4.509, 2.993, 8.278], [5.894, 2.905, 9.106], [7.6, 8.615, 7.662], [0.308, 0.917, 12.259], [5.188, 5.871, 11.446], [7.232, 9.876, 9.947], [5.556, 5.339, 5.227], [1.045, 4.351, 5.888], [4.224, 9.812, 9.826], [8.348, 3.036, 8.228], [1.243, 9.675, 5.501], [7.354, 4.763, 10.152], [0.956, 6.211, 11.086], [0.204, 8.68, 6.278], [4.016, 8.211, 11.857], [7.302, 10.056, 11.558], [-0.043, -0.153, 17.81], [1.076, 7.361, 9.946], [4.457, 6.346, 7.347], [8.116, 0.928, 11.84], [3.808, 6.732, 11.253], [7.862, 9.688, 6.447], [9.864, 2.401, 6.191], [0.797, 4.726, 10.397], [4.021, 10.445, 8.387], [7.293, 3.114, 5.779], [2.915, 6.08, 5.254], [0.691, 3.18, 9.868], [3.371, 5.82, 8.41], [4.822, 3.277, 6.698], [7.117, 3.914, 8.808], [1.758, 2.075, 10.444], [1.555, 5.878, 6.144], [6.724, 6.055, 10.918], [3.652, 4.265, 8.827], [3.831, 10.454, 5.267], [1.917, 5.953, 7.725], [3.85, 1.557, 8.476], [6.113, 4.17, 6.226], [1.505, 0.632, 11.175], [6.796, 7.287, 9.854], [10.224, 6.752, 12.007], [5.728, 10.204, 11.983], [1.891, 1.73, 6.12], [5.171, 9.845, 7.405], [0.878, 9.987, 10.19], [8.015, 0.734, 6.936], [0.844, 2.901, 6.624], [8.824, 7.364, 12.622], [9.223, 9.119, 5.769], [2.683, 10.059, 7.552], [0.941, 3.118, 8.238], [0.272, 8.664, 9.46], [7.698, 8.494, 9.258], [2.395, 0.167, 6.065], [2.407, 6.143, 11.862], [5.02, 1.362, 19.259], [8.362, 2.306, 6.757], [9.072, 7.38, 14.218], [4.749, 7.971, 5.348], [0.517, 7.113, 5.886], [4.431, 6.442, 5.733], [9.226, 8.288, 9.759], [0.293, 8.938, 7.885], [9.782, 2.65, 10.579], [5.069, 9.499, 5.806], [2.329, 1.428, 19.056], [6.274, 1.746, 20.869], [8.791, 0.127, 19.054], [3.488, 8.716, 23.133], [4.605, 6.968, 23.422], [5.97, -0.035, 24.894], [2.134, 6.804, 20.803], [3.486, 5.222, 23.133], [4.603, -0.033, 23.419], [10.147, 6.981, 21.41], [7.516, 2.015, 19.076], [7.269, 8.71, 24.522], [3.488, 1.719, 23.131], [7.39, 3.525, 21.197], [8.738, 5.214, 23.133], [6.014, 1.711, 22.935], [8.413, -0.039, 24.944], [7.322, 6.853, 20.717], [8.569, 6.916, 18.968], [2.02, 8.715, 24.526], [0.775, 5.274, 20.87], [3.164, 3.469, 24.945], [4.683, 5.436, 19.1], [4.849, 3.445, 21.127], [8.413, 3.459, 24.943], [4.603, 3.47, 23.419], [8.418, 6.963, 24.95], [7.265, 1.71, 24.52], [3.596, -0.099, 19.772], [7.95, 8.802, 19.392], [4.15, -0.431, 14.135], [2.017, 1.717, 24.521], [3.66, 7.15, 19.592], [0.721, 3.467, 24.895], [8.74, 8.71, 23.133], [0.862, 8.668, 20.803], [4.081, 5.545, 15.98], [9.857, 6.962, 23.425], [9.853, 3.462, 23.42], [0.768, 8.706, 22.942], [7.268, 5.212, 24.522], [10.175, -0.069, 20.997], [6.458, 8.777, 20.806], [3.169, 6.969, 24.952], [1.0, 1.721, 20.769], [7.073, 7.023, 17.544], [9.94, 5.212, 19.325], [7.059, 2.156, 15.594], [6.016, 8.709, 22.938], [5.976, 6.963, 24.896], [6.192, 1.395, 17.422], [10.081, 3.46, 21.338], [5.971, 3.466, 24.894], [2.017, 5.218, 24.525], [4.914, -0.023, 21.348], [0.764, 1.711, 22.937], [7.68, 0.124, 17.448], [8.762, 3.551, 19.736], [6.016, 5.212, 22.937], [4.942, 8.75, 19.428], [0.766, 5.211, 22.94], [2.19, 0.019, 21.182], [9.227, 0.465, 14.92], [3.164, -0.032, 24.944], [8.737, 1.71, 23.13], [4.827, 6.9, 21.28], [0.726, 6.962, 24.9], [0.722, -0.033, 24.895], [7.431, 0.122, 20.876], [6.116, 5.204, 20.761], [2.126, 0.836, 15.723], [9.854, -0.039, 23.42], [8.187, 8.843, 12.226], [9.418, 7.356, 16.923], [7.216, 5.663, 15.342], [1.275, 5.742, 15.433], [0.888, 1.741, 17.318], [2.227, 3.697, 17.301], [8.745, 2.073, 14.979], [2.909, 0.151, 11.834], [3.727, 3.265, 19.13], [2.447, 5.358, 16.594], [7.907, 7.262, 15.732], [3.442, -0.367, 15.664], [9.153, 2.738, 13.271], [4.641, 0.141, 16.942], [5.259, 3.188, 17.459], [1.963, 3.631, 20.486], [2.266, 6.502, 17.998], [-0.139, 8.019, 19.22], [7.375, 4.907, 19.006], [10.122, 2.022, 19.222], [2.364, 8.847, 19.197], [6.009, 5.141, 17.114], [9.766, 2.846, 16.204], [6.841, 8.5, 15.31], [2.699, 8.584, 16.094], [0.797, 8.407, 17.349]]}, "run_times": ["melt and quench of 2 cells with the learned potential PET-MAD, 64 runs (170 atoms): 2,051 to 5,493 s each on 4 vCPUs (AMD EPYC, Intel Xeon).", "r²SCAN relaxation, 128 runs (170 atoms): 131 to 1,350 s each on 16 vCPUs (AMD EPYC, Intel Xeon).", "HSE06 single point, 4 runs (170 atoms): 487 to 845 s each on 16 vCPUs (AMD EPYC, Intel Xeon)."]}